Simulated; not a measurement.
{"series": "on several surfaces: first SiH₃(NiPr₂) binds at X–H and loses NiPr₂ as HNiPr₂; and in this step H₂O replaces the grafted group's H with OH, releasing H₂", "what_changes": "the surface", "about": "These values are gathered from the members' own records, and the series may have further members that aren't given here. A pair of members is compared in the methods that have both. The methods disagree on it if two put it in opposite orders, each by more than any stated margin, and it's otherwise too close to tell if one is within that margin. Signs are counted likewise. A percentage is null where the mean size is within the margin. Agreement between methods doesn't show that they're right.", "quantities": [{"quantity": "the barrier from the lowest earlier minimum on the surface to the saddle, in eV", "methods_and_checks": ["Plane-wave PAW DFT on slabs in VASP 6.6.1, with no zero-point terms. A learned potential proposed the structures, r²SCAN+rVV10 converged them, and any other method is a single point on those. This sort of step missed our check against measurements. Against 4 measured apparent activation energies, of silanes with silica's OH and of water with Al–CH₃, with zero-point terms added, r²SCAN+rVV10 was off by 0.27 eV on average (31% of their mean size), and too low in 2. On the same structures the error was 0.26 eV (30%) in HSE06-D3(BJ), 0.28 eV (33%) in rev-vdW-DF2, 0.48 eV (56%) in RPBE. Of 5 differences over 0.3 eV between those cases, r²SCAN+rVV10 had the right sign in 3, and was off by 0.45 eV (55%) on average. One reference was measured in supercritical CO₂, and one is our slope through two measured rates. No barrier of a metal precursor, or on a nitride, was checked. As a rough test of energies, one molecule's ligand exchanges in r²SCAN+rVV10 released this share of a whole cycle's measured heat, which includes the film's condensation: 72% for Al₂O₃. These checks, and any counts of repeated searches, are from calculations in our DFT code, another code. On our DFT code's structures for 81 cases, VASP's barriers and energies differed from that code's by a mean 0.016 eV in r²SCAN+rVV10 (1.4% of their mean size), by 0.009 eV or less in HSE06-D3(BJ) and RPBE (under 1%), and by 0.031 eV in rev-vdW-DF2 (3%). In the 38 quickest of 64 cases that were repeated whole, r²SCAN+rVV10's values differed by a median 0.013 eV (1%). But three of those searches ended with another path or site, and had values up to fourfold, or 1.5 eV, apart. RPBE has no dispersion term, so can put a state that dispersion binds, as it does a large adsorbed molecule, far too high. The methods' agreement is therefore also counted without it."], "members": [{"member": "hydroxylated monoclinic HfO₂(-111), with 2.3 terminal OH and 2.3 bridging OH per nm²", "note": "Its own record lists a doubt. It counts from the gas bound at another site.", "r²SCAN+rVV10": 1.12, "HSE06-D3(BJ)": 1.23, "rev-vdW-DF2": 1.03, "RPBE": 1.06}, {"member": "hydroxylated α-Al₂O₃(0001), with 15.3 bridging OH per nm²", "r²SCAN+rVV10": 1.66, "HSE06-D3(BJ)": 1.7, "rev-vdW-DF2": 1.62, "RPBE": 1.74}], "agreement": {"margin": 0.03, "all methods but RPBE": {"on_each_member's_sign": {"agree": 2, "disagree": 0}, "on_each_pair's_order": {"agree": 1, "disagree": 0}}, "all methods": {"on_each_member's_sign": {"agree": 2, "disagree": 0}, "on_each_pair's_order": {"agree": 1, "disagree": 0}}, "HSE06-D3(BJ) against r²SCAN+rVV10": {"on_each_member's_sign": {"agree": 2, "disagree": 0}, "on_each_pair's_order": {"agree": 1, "disagree": 0}, "mean_difference": 0.075, "mean_absolute_difference_as_percent_of_the_mean_size": 5.4, "mean_absolute_difference_in_changes_between_members_as_percent_of_their_mean_size": 13.0}, "rev-vdW-DF2 against r²SCAN+rVV10": {"on_each_member's_sign": {"agree": 2, "disagree": 0}, "on_each_pair's_order": {"agree": 1, "disagree": 0}, "mean_difference": -0.065, "mean_absolute_difference_as_percent_of_the_mean_size": 4.7, "mean_absolute_difference_in_changes_between_members_as_percent_of_their_mean_size": 9.3}, "RPBE against r²SCAN+rVV10": {"on_each_member's_sign": {"agree": 2, "disagree": 0}, "on_each_pair's_order": {"agree": 1, "disagree": 0}, "mean_difference": 0.01, "mean_absolute_difference_as_percent_of_the_mean_size": 5.0, "mean_absolute_difference_in_changes_between_members_as_percent_of_their_mean_size": 25.9}}}, {"quantity": "the largest rise on the whole way from the reactants to the products, any desorption included, in eV", "methods_and_checks": ["Plane-wave PAW DFT on slabs in VASP 6.6.1, with no zero-point terms. A learned potential proposed the structures, r²SCAN+rVV10 converged them, and any other method is a single point on those. This sort of step missed our check against measurements. Against 4 measured apparent activation energies, of silanes with silica's OH and of water with Al–CH₃, with zero-point terms added, r²SCAN+rVV10 was off by 0.27 eV on average (31% of their mean size), and too low in 2. On the same structures the error was 0.26 eV (30%) in HSE06-D3(BJ), 0.28 eV (33%) in rev-vdW-DF2, 0.48 eV (56%) in RPBE. Of 5 differences over 0.3 eV between those cases, r²SCAN+rVV10 had the right sign in 3, and was off by 0.45 eV (55%) on average. One reference was measured in supercritical CO₂, and one is our slope through two measured rates. No barrier of a metal precursor, or on a nitride, was checked. As a rough test of energies, one molecule's ligand exchanges in r²SCAN+rVV10 released this share of a whole cycle's measured heat, which includes the film's condensation: 72% for Al₂O₃. These checks, and any counts of repeated searches, are from calculations in our DFT code, another code. On our DFT code's structures for 81 cases, VASP's barriers and energies differed from that code's by a mean 0.016 eV in r²SCAN+rVV10 (1.4% of their mean size), by 0.009 eV or less in HSE06-D3(BJ) and RPBE (under 1%), and by 0.031 eV in rev-vdW-DF2 (3%). In the 38 quickest of 64 cases that were repeated whole, r²SCAN+rVV10's values differed by a median 0.013 eV (1%). But three of those searches ended with another path or site, and had values up to fourfold, or 1.5 eV, apart. RPBE has no dispersion term, so can put a state that dispersion binds, as it does a large adsorbed molecule, far too high. The methods' agreement is therefore also counted without it."], "members": [{"member": "hydroxylated monoclinic HfO₂(-111), with 2.3 terminal OH and 2.3 bridging OH per nm²", "note": "Its own record lists a doubt. It counts from the gas bound at another site.", "r²SCAN+rVV10": 1.12, "HSE06-D3(BJ)": 1.23, "rev-vdW-DF2": 1.03, "RPBE": 1.06}, {"member": "hydroxylated α-Al₂O₃(0001), with 15.3 bridging OH per nm²", "r²SCAN+rVV10": 1.66, "HSE06-D3(BJ)": 1.7, "rev-vdW-DF2": 1.62, "RPBE": 1.74}], "agreement": {"margin": 0.03, "all methods but RPBE": {"on_each_member's_sign": {"agree": 2, "disagree": 0}, "on_each_pair's_order": {"agree": 1, "disagree": 0}}, "all methods": {"on_each_member's_sign": {"agree": 2, "disagree": 0}, "on_each_pair's_order": {"agree": 1, "disagree": 0}}, "HSE06-D3(BJ) against r²SCAN+rVV10": {"on_each_member's_sign": {"agree": 2, "disagree": 0}, "on_each_pair's_order": {"agree": 1, "disagree": 0}, "mean_difference": 0.075, "mean_absolute_difference_as_percent_of_the_mean_size": 5.4, "mean_absolute_difference_in_changes_between_members_as_percent_of_their_mean_size": 13.0}, "rev-vdW-DF2 against r²SCAN+rVV10": {"on_each_member's_sign": {"agree": 2, "disagree": 0}, "on_each_pair's_order": {"agree": 1, "disagree": 0}, "mean_difference": -0.065, "mean_absolute_difference_as_percent_of_the_mean_size": 4.7, "mean_absolute_difference_in_changes_between_members_as_percent_of_their_mean_size": 9.3}, "RPBE against r²SCAN+rVV10": {"on_each_member's_sign": {"agree": 2, "disagree": 0}, "on_each_pair's_order": {"agree": 1, "disagree": 0}, "mean_difference": 0.01, "mean_absolute_difference_as_percent_of_the_mean_size": 5.0, "mean_absolute_difference_in_changes_between_members_as_percent_of_their_mean_size": 25.9}}}, {"quantity": "the saddle's energy from the gas, in eV", "methods_and_checks": ["Plane-wave PAW DFT on slabs in VASP 6.6.1, with no zero-point terms. A learned potential proposed the structures, r²SCAN+rVV10 converged them, and any other method is a single point on those. This sort of step missed our check against measurements. Against 4 measured apparent activation energies, of silanes with silica's OH and of water with Al–CH₃, with zero-point terms added, r²SCAN+rVV10 was off by 0.27 eV on average (31% of their mean size), and too low in 2. On the same structures the error was 0.26 eV (30%) in HSE06-D3(BJ), 0.28 eV (33%) in rev-vdW-DF2, 0.48 eV (56%) in RPBE. Of 5 differences over 0.3 eV between those cases, r²SCAN+rVV10 had the right sign in 3, and was off by 0.45 eV (55%) on average. One reference was measured in supercritical CO₂, and one is our slope through two measured rates. No barrier of a metal precursor, or on a nitride, was checked. As a rough test of energies, one molecule's ligand exchanges in r²SCAN+rVV10 released this share of a whole cycle's measured heat, which includes the film's condensation: 72% for Al₂O₃. These checks, and any counts of repeated searches, are from calculations in our DFT code, another code. On our DFT code's structures for 81 cases, VASP's barriers and energies differed from that code's by a mean 0.016 eV in r²SCAN+rVV10 (1.4% of their mean size), by 0.009 eV or less in HSE06-D3(BJ) and RPBE (under 1%), and by 0.031 eV in rev-vdW-DF2 (3%). In the 38 quickest of 64 cases that were repeated whole, r²SCAN+rVV10's values differed by a median 0.013 eV (1%). But three of those searches ended with another path or site, and had values up to fourfold, or 1.5 eV, apart. RPBE has no dispersion term, so can put a state that dispersion binds, as it does a large adsorbed molecule, far too high. The methods' agreement is therefore also counted without it."], "members": [{"member": "hydroxylated monoclinic HfO₂(-111), with 2.3 terminal OH and 2.3 bridging OH per nm²", "note": "Its own record lists a doubt.", "r²SCAN+rVV10": -0.31, "HSE06-D3(BJ)": -0.09, "rev-vdW-DF2": -0.23, "RPBE": 0.36}, {"member": "hydroxylated α-Al₂O₃(0001), with 15.3 bridging OH per nm²", "r²SCAN+rVV10": 0.98, "HSE06-D3(BJ)": 1.06, "rev-vdW-DF2": 0.98, "RPBE": 1.49}], "agreement": {"margin": 0.03, "all methods but RPBE": {"on_each_member's_sign": {"agree": 2, "disagree": 0}, "on_each_pair's_order": {"agree": 1, "disagree": 0}}, "all methods": {"on_each_member's_sign": {"agree": 1, "disagree": 1}, "on_each_pair's_order": {"agree": 1, "disagree": 0}}, "HSE06-D3(BJ) against r²SCAN+rVV10": {"on_each_member's_sign": {"agree": 2, "disagree": 0}, "on_each_pair's_order": {"agree": 1, "disagree": 0}, "mean_difference": 0.15, "mean_absolute_difference_as_percent_of_the_mean_size": 23.3, "mean_absolute_difference_in_changes_between_members_as_percent_of_their_mean_size": 10.9}, "rev-vdW-DF2 against r²SCAN+rVV10": {"on_each_member's_sign": {"agree": 2, "disagree": 0}, "on_each_pair's_order": {"agree": 1, "disagree": 0}, "mean_difference": 0.04, "mean_absolute_difference_as_percent_of_the_mean_size": 6.2, "mean_absolute_difference_in_changes_between_members_as_percent_of_their_mean_size": 6.2}, "RPBE against r²SCAN+rVV10": {"on_each_member's_sign": {"agree": 1, "disagree": 1}, "on_each_pair's_order": {"agree": 1, "disagree": 0}, "mean_difference": 0.59, "mean_absolute_difference_as_percent_of_the_mean_size": 91.5, "mean_absolute_difference_in_changes_between_members_as_percent_of_their_mean_size": 12.4}}}, {"quantity": "the adsorption energy, in eV", "methods_and_checks": ["Plane-wave PAW DFT on slabs in VASP 6.6.1, with no zero-point terms. A learned potential proposed the structures, r²SCAN+rVV10 converged them, and any other method is a single point on those. This sort of step missed our check against measurements. Against 4 measured apparent activation energies, of silanes with silica's OH and of water with Al–CH₃, with zero-point terms added, r²SCAN+rVV10 was off by 0.27 eV on average (31% of their mean size), and too low in 2. On the same structures the error was 0.26 eV (30%) in HSE06-D3(BJ), 0.28 eV (33%) in rev-vdW-DF2, 0.48 eV (56%) in RPBE. Of 5 differences over 0.3 eV between those cases, r²SCAN+rVV10 had the right sign in 3, and was off by 0.45 eV (55%) on average. One reference was measured in supercritical CO₂, and one is our slope through two measured rates. No barrier of a metal precursor, or on a nitride, was checked. As a rough test of energies, one molecule's ligand exchanges in r²SCAN+rVV10 released this share of a whole cycle's measured heat, which includes the film's condensation: 72% for Al₂O₃. These checks, and any counts of repeated searches, are from calculations in our DFT code, another code. On our DFT code's structures for 81 cases, VASP's barriers and energies differed from that code's by a mean 0.016 eV in r²SCAN+rVV10 (1.4% of their mean size), by 0.009 eV or less in HSE06-D3(BJ) and RPBE (under 1%), and by 0.031 eV in rev-vdW-DF2 (3%). In the 38 quickest of 64 cases that were repeated whole, r²SCAN+rVV10's values differed by a median 0.013 eV (1%). But three of those searches ended with another path or site, and had values up to fourfold, or 1.5 eV, apart. RPBE has no dispersion term, so can put a state that dispersion binds, as it does a large adsorbed molecule, far too high. The methods' agreement is therefore also counted without it."], "members": [{"member": "hydroxylated monoclinic HfO₂(-111), with 2.3 terminal OH and 2.3 bridging OH per nm²", "note": "Its own record lists a doubt.", "r²SCAN+rVV10": -1.43, "HSE06-D3(BJ)": -1.32, "rev-vdW-DF2": -1.26, "RPBE": -0.71}, {"member": "hydroxylated α-Al₂O₃(0001), with 15.3 bridging OH per nm²", "r²SCAN+rVV10": -0.68, "HSE06-D3(BJ)": -0.63, "rev-vdW-DF2": -0.63, "RPBE": -0.25}], "agreement": {"margin": 0.03, "all methods but RPBE": {"on_each_member's_sign": {"agree": 2, "disagree": 0}, "on_each_pair's_order": {"agree": 1, "disagree": 0}}, "all methods": {"on_each_member's_sign": {"agree": 2, "disagree": 0}, "on_each_pair's_order": {"agree": 1, "disagree": 0}}, "HSE06-D3(BJ) against r²SCAN+rVV10": {"on_each_member's_sign": {"agree": 2, "disagree": 0}, "on_each_pair's_order": {"agree": 1, "disagree": 0}, "mean_difference": 0.08, "mean_absolute_difference_as_percent_of_the_mean_size": 7.6, "mean_absolute_difference_in_changes_between_members_as_percent_of_their_mean_size": 8.0}, "rev-vdW-DF2 against r²SCAN+rVV10": {"on_each_member's_sign": {"agree": 2, "disagree": 0}, "on_each_pair's_order": {"agree": 1, "disagree": 0}, "mean_difference": 0.11, "mean_absolute_difference_as_percent_of_the_mean_size": 10.4, "mean_absolute_difference_in_changes_between_members_as_percent_of_their_mean_size": 16.0}, "RPBE against r²SCAN+rVV10": {"on_each_member's_sign": {"agree": 2, "disagree": 0}, "on_each_pair's_order": {"agree": 1, "disagree": 0}, "mean_difference": 0.575, "mean_absolute_difference_as_percent_of_the_mean_size": 54.5, "mean_absolute_difference_in_changes_between_members_as_percent_of_their_mean_size": 38.7}}}, {"quantity": "the reaction energy, in eV", "methods_and_checks": ["Plane-wave PAW DFT on slabs in VASP 6.6.1, with no zero-point terms. A learned potential proposed the structures, r²SCAN+rVV10 converged them, and any other method is a single point on those. This sort of step missed our check against measurements. Against 4 measured apparent activation energies, of silanes with silica's OH and of water with Al–CH₃, with zero-point terms added, r²SCAN+rVV10 was off by 0.27 eV on average (31% of their mean size), and too low in 2. On the same structures the error was 0.26 eV (30%) in HSE06-D3(BJ), 0.28 eV (33%) in rev-vdW-DF2, 0.48 eV (56%) in RPBE. Of 5 differences over 0.3 eV between those cases, r²SCAN+rVV10 had the right sign in 3, and was off by 0.45 eV (55%) on average. One reference was measured in supercritical CO₂, and one is our slope through two measured rates. No barrier of a metal precursor, or on a nitride, was checked. As a rough test of energies, one molecule's ligand exchanges in r²SCAN+rVV10 released this share of a whole cycle's measured heat, which includes the film's condensation: 72% for Al₂O₃. These checks, and any counts of repeated searches, are from calculations in our DFT code, another code. On our DFT code's structures for 81 cases, VASP's barriers and energies differed from that code's by a mean 0.016 eV in r²SCAN+rVV10 (1.4% of their mean size), by 0.009 eV or less in HSE06-D3(BJ) and RPBE (under 1%), and by 0.031 eV in rev-vdW-DF2 (3%). In the 38 quickest of 64 cases that were repeated whole, r²SCAN+rVV10's values differed by a median 0.013 eV (1%). But three of those searches ended with another path or site, and had values up to fourfold, or 1.5 eV, apart. RPBE has no dispersion term, so can put a state that dispersion binds, as it does a large adsorbed molecule, far too high. The methods' agreement is therefore also counted without it."], "members": [{"member": "hydroxylated monoclinic HfO₂(-111), with 2.3 terminal OH and 2.3 bridging OH per nm²", "note": "Its own record lists a doubt.", "r²SCAN+rVV10": -1.73, "HSE06-D3(BJ)": -1.52, "rev-vdW-DF2": -1.65, "RPBE": -1.32}, {"member": "hydroxylated α-Al₂O₃(0001), with 15.3 bridging OH per nm²", "r²SCAN+rVV10": -1.22, "HSE06-D3(BJ)": -1.08, "rev-vdW-DF2": -1.15, "RPBE": -0.86}], "agreement": {"margin": 0.03, "all methods but RPBE": {"on_each_member's_sign": {"agree": 2, "disagree": 0}, "on_each_pair's_order": {"agree": 1, "disagree": 0}}, "all methods": {"on_each_member's_sign": {"agree": 2, "disagree": 0}, "on_each_pair's_order": {"agree": 1, "disagree": 0}}, "HSE06-D3(BJ) against r²SCAN+rVV10": {"on_each_member's_sign": {"agree": 2, "disagree": 0}, "on_each_pair's_order": {"agree": 1, "disagree": 0}, "mean_difference": 0.175, "mean_absolute_difference_as_percent_of_the_mean_size": 11.9, "mean_absolute_difference_in_changes_between_members_as_percent_of_their_mean_size": 13.7}, "rev-vdW-DF2 against r²SCAN+rVV10": {"on_each_member's_sign": {"agree": 2, "disagree": 0}, "on_each_pair's_order": {"agree": 1, "disagree": 0}, "mean_difference": 0.075, "mean_absolute_difference_as_percent_of_the_mean_size": 5.1, "mean_absolute_difference_in_changes_between_members_as_percent_of_their_mean_size": 2.0}, "RPBE against r²SCAN+rVV10": {"on_each_member's_sign": {"agree": 2, "disagree": 0}, "on_each_pair's_order": {"agree": 1, "disagree": 0}, "mean_difference": 0.385, "mean_absolute_difference_as_percent_of_the_mean_size": 26.1, "mean_absolute_difference_in_changes_between_members_as_percent_of_their_mean_size": 9.8}}}]}